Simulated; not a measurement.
{"material": "amorphous Ta₇₁Ba₂₉ oxide", "family": "optical oxide films and glasses", "design": {"base": "Ta", "second": "Ba", "second_percent": 29, "third": null, "third_percent": 0, "fourth": null, "fourth_percent": 0}, "nominal_atomic_percent": {"Ba": 9.46, "O": 67.37, "Ta": 23.16}, "method": "One cell of this glass, which learned potentials quenched from the melt and DFT then relaxed. One cell's values scatter about the glass's. Springs kept the hot anions from pairing. So fast a quench leaves more disorder than a real glass has, and the composition may really crystallise or unmix. VASP then calculated the cells in r²SCAN+rVV10 at one k-point, without spin. A cell counts as relaxed if no force is over 0.15 eV/Å. A learned potential proposes how the ions follow a strain or a field, and directions in which it slides are pinned. That can leave one cell's modulus a fifth too high. The moduli are Voigt's averages, an upper bound. Neighbours are counted within 1.32 times the cation's usual distance to its three nearest anions, and their means are over the cations. The mean bond length averages each kind of bond's median. The formation energy is from the elements' crystals and molecules, whose runs had their own cutoff and k-meshes, with no correction. The electrons' responses are plain r²SCAN's. The spectrum is of independent electrons on a finer mesh, with the empty bands raised by HSE06's shift. Tauc's line is fitted where α is 30,000 to 200,000 per cm, and no gap is given where it ends well below the cells' lowest transitions. The index is at 633 nm, from ε∞ in a finite field, with that spectrum's dispersion.", "check_against_measurements": {"summary": "Against measurements on dense films and bulk glasses of oxides and oxynitrides, this method's mean error, and its root-mean-square error in a change, were: density 1% low and 5% (45 cases); Young's modulus 18% low and 21% (29 cases); index 1% high and 3% (34 cases); dielectric constant κ 3% low and 37% (76 cases); Tauc gap 13% low and 23% (31 cases, and 1 with no value). Over amorphous materials of all sorts, they were 1% high and 2% for 50 bond lengths, and 1% high and 13% for 53 coordination numbers. No formation energy or thermal conductivity was compared.", "properties": {"density": {"bar": "met", "least_change_taken_as_resolved": "12%"}, "Young's modulus": {"bar": "missed, with an error in a change of 21% (23% among films), against a bar of 11% and 64% for predicting no change", "least_change_taken_as_resolved": "26%"}, "refractive index": {"bar": "missed, with an error in a change of 4.1% among films, against a bar of 3.5% and 19% for predicting no change", "least_change_taken_as_resolved": "7%"}, "dielectric constant κ": {"bar": "missed, with an error in a change of 37% (45% among films), against a bar of 15% and 90% for predicting no change", "least_change_taken_as_resolved": "57%"}, "Tauc gap": {"bar": "missed, with an error in a change of 23%, against a bar of 9% and 39% for predicting no change", "least_change_taken_as_resolved": "26%"}, "mean bond length": {"bar": "missed, with an error in a change of 2.7% among films, against a bar of 2% and 22% for predicting no change", "least_change_taken_as_resolved": "4%"}, "mean coordination number": {"bar": "missed, with an error in a change of 13% (15% among films), against a bar of 10% and 69% for predicting no change", "least_change_taken_as_resolved": "17%"}}}, "atoms_in_the_cell": {"Ba": 10, "O": 70, "Ta": 24}, "density_g_per_cm3": 7.175, "mean_coordination": 6.471, "mean_bond_length_angstrom": 2.305, "formation_energy_ev_per_atom": -3.169, "static_dielectric_constant": 16.663, "refractive_index": 1.984, "tauc_gap_ev": 4.866, "electronic_dielectric_constant": 3.803, "hse06_gap_between_levels_at_gamma_ev": 4.821, "failures": ["It gave no elastic constants. They came out unstable, which this method's noise can cause."], "structure_from_the_learned_potential": {"cubic_cell_side_angstrom": 11.748, "positions_angstrom": {"Ba": [[11.26, 10.055, 4.16], [3.908, 11.677, 10.078], [11.488, 5.725, 9.853], [4.796, 3.16, 2.574], [9.106, 3.871, 1.192], [7.461, 8.195, 2.83], [3.551, 4.156, 7.988], [6.788, 9.138, 6.954], [11.686, 9.617, 8.744], [4.486, 10.785, 3.498]], "O": [[6.282, 1.764, 4.701], [9.943, 8.477, 2.206], [1.505, 1.957, 1.142], [1.786, 8.602, 2.891], [8.293, 10.786, 8.258], [3.667, 1.318, 4.08], [11.124, 3.416, 2.863], [0.336, 4.388, 0.561], [10.428, 7.335, 7.72], [6.24, 4.195, 8.864], [5.074, 1.981, 7.394], [6.57, 0.057, 10.316], [2.803, 4.274, 1.164], [2.924, 6.078, 5.658], [3.104, 9.256, 10.814], [4.778, 10.801, 6.233], [7.919, 2.053, 8.212], [2.595, 8.745, 5.452], [8.297, 5.604, 3.009], [2.104, 11.446, 5.426], [0.423, 1.01, 3.8], [1.08, 5.871, 3.16], [11.141, 10.704, 1.486], [8.754, 3.026, 4.088], [5.298, 4.899, 0.572], [10.198, 2.104, 6.249], [3.71, 6.781, 3.456], [0.704, 2.756, 10.043], [4.203, 8.805, 7.911], [8.036, 5.166, 10.786], [2.117, 10.873, 1.167], [9.315, 8.483, 5.234], [2.898, 7.02, 0.726], [8.693, 4.709, 8.268], [9.492, 0.505, 9.679], [7.133, 6.94, 8.845], [9.682, 0.601, 3.875], [2.024, 2.087, 6.751], [7.128, 10.903, 3.606], [9.8, 3.236, 10.229], [7.126, 3.862, 6.232], [5.274, 5.877, 6.868], [10.524, 11.047, 6.76], [9.949, 9.952, 10.769], [0.588, 8.484, 0.218], [7.321, 2.525, 11.228], [9.653, 7.425, 11.304], [3.429, 2.274, 10.704], [0.481, 4.337, 7.814], [2.18, 3.221, 3.527], [6.019, 5.116, 4.238], [0.584, 0.131, 10.746], [9.95, 5.217, 5.224], [11.198, 1.387, 8.309], [5.163, 0.7, 0.992], [4.344, 6.636, 10.047], [4.285, 9.18, 1.611], [7.506, 1.617, 2.138], [7.908, 6.347, 6.044], [6.885, 7.326, 0.487], [7.998, 0.597, 6.078], [0.184, 7.441, 5.204], [1.653, 7.499, 8.941], [7.461, 9.002, 10.166], [2.282, 10.583, 8.204], [0.393, 3.088, 5.237], [10.692, 1.489, 0.468], [2.532, 4.789, 10.402], [8.068, 11.16, 0.452], [5.695, 7.996, 4.892]], "Ta": [[10.856, 1.678, 10.369], [3.316, 8.08, 9.376], [10.208, 7.047, 5.93], [2.003, 3.151, 11.371], [10.607, 8.973, 0.585], [0.252, 2.712, 7.128], [3.087, 10.206, 6.568], [2.584, 8.896, 1.141], [2.007, 7.195, 4.35], [6.676, 2.073, 6.62], [6.854, 0.878, 0.373], [7.89, 3.56, 9.614], [8.199, 10.685, 10.24], [10.626, 2.245, 4.298], [0.627, 0.245, 0.838], [7.752, 0.822, 3.88], [9.426, 0.503, 7.526], [3.806, 5.632, 11.662], [7.847, 7.109, 10.772], [7.05, 5.559, 7.61], [8.161, 4.835, 4.637], [1.081, 4.237, 2.329], [4.84, 6.385, 4.974], [2.028, 1.608, 4.772]]}}, "structure_relaxed_by_dft": {"cubic_cell_side_angstrom": 11.652, "positions_angstrom": {"Ba": [[11.181, 9.95, 4.155], [3.807, 11.562, 10.39], [11.284, 5.664, 9.755], [4.758, 3.161, 2.532], [9.155, 3.889, 1.15], [7.348, 8.104, 2.67], [3.46, 4.259, 7.845], [6.847, 9.07, 6.754], [11.549, 9.516, 8.716], [4.424, 10.616, 3.448]], "O": [[6.217, 1.738, 4.636], [9.874, 8.388, 2.296], [1.552, 2.063, 1.152], [1.765, 8.545, 2.856], [8.213, 10.669, 8.215], [3.615, 1.25, 3.972], [11.086, 3.365, 2.841], [0.304, 4.378, 0.527], [10.304, 7.295, 7.718], [6.192, 4.174, 8.786], [4.959, 2.061, 7.266], [6.479, 0.062, 10.283], [2.804, 4.319, 1.129], [2.909, 6.087, 5.63], [2.917, 9.143, 10.736], [4.809, 10.775, 6.179], [7.82, 2.007, 8.15], [2.709, 8.751, 5.263], [8.269, 5.569, 2.939], [2.043, 11.375, 5.566], [0.502, 0.955, 3.59], [1.013, 5.842, 3.142], [11.02, 10.625, 1.508], [8.716, 2.984, 4.062], [5.259, 4.707, 0.372], [10.115, 2.069, 6.233], [3.664, 6.631, 3.374], [0.695, 2.79, 9.896], [4.231, 8.553, 7.583], [7.969, 5.118, 10.692], [2.088, 10.83, 1.231], [9.246, 8.441, 5.228], [2.915, 6.943, 0.812], [8.664, 4.638, 8.188], [9.404, 0.507, 9.639], [7.118, 6.906, 8.757], [9.629, 0.532, 3.871], [2.054, 2.145, 6.731], [7.06, 10.739, 3.583], [9.746, 3.199, 10.144], [7.11, 3.833, 6.158], [5.28, 5.849, 6.761], [10.429, 10.9, 6.723], [9.844, 9.833, 10.691], [0.53, 8.352, 0.224], [7.317, 2.491, 11.169], [9.371, 7.395, 11.394], [3.418, 2.334, 10.546], [0.412, 4.366, 7.677], [2.206, 3.265, 3.568], [6.01, 5.089, 4.175], [0.622, 0.204, 10.805], [9.932, 5.174, 5.154], [11.152, 1.285, 8.276], [5.109, 0.708, 1.045], [4.276, 6.773, 9.897], [4.281, 9.169, 1.466], [7.494, 1.598, 2.153], [7.917, 6.313, 5.989], [6.482, 7.16, 0.424], [7.923, 0.557, 6.022], [0.215, 7.422, 5.22], [1.601, 7.369, 8.758], [7.281, 8.937, 10.168], [2.423, 10.132, 8.312], [0.411, 2.929, 5.186], [10.589, 1.519, 0.543], [2.518, 4.863, 10.292], [8.011, 11.037, 0.506], [5.662, 7.984, 4.731]], "Ta": [[10.816, 1.63, 10.327], [3.183, 8.163, 9.124], [10.117, 6.989, 5.92], [2.0, 3.214, 11.232], [10.488, 8.906, 0.652], [0.256, 2.676, 7.118], [3.18, 10.057, 6.54], [2.56, 8.8, 1.074], [1.967, 7.143, 4.279], [6.585, 2.057, 6.548], [6.82, 0.87, 0.429], [7.838, 3.5, 9.55], [8.093, 10.584, 10.176], [10.534, 2.198, 4.24], [0.614, 0.339, 1.041], [7.694, 0.752, 3.879], [9.355, 0.487, 7.485], [3.861, 5.683, 11.471], [7.629, 7.038, 10.717], [7.019, 5.499, 7.549], [8.129, 4.809, 4.58], [1.131, 4.21, 2.289], [4.812, 6.366, 4.89], [2.016, 1.547, 4.742]]}}, "run_times": ["melt and quench on the learned potential PET-MAD-S 1.6 (with VASP's single points, to correct its pressure), 6 runs (102 to 104 atoms): 6,111 to 14,255 s each on 4 vCPUs (AMD EPYC, Intel Xeon).", "r²SCAN+rVV10 relaxation in VASP, 6 runs (102 to 104 atoms): 958 to 7,433 s each on 16 vCPUs (AMD EPYC, Intel Xeon).", "r²SCAN response to a field in VASP, 4 runs (102 to 104 atoms): 1,470 to 3,365 s each on 16 vCPUs (AMD EPYC, Intel Xeon).", "r²SCAN+rVV10 force constants in VASP, 4 runs (102 to 104 atoms): 768 to 2,217 s each on 16 vCPUs (AMD EPYC, Intel Xeon).", "r²SCAN+rVV10 elastic constants in VASP, with no result: 2,991 s on 16 vCPUs (AMD EPYC).", "HSE06 levels in VASP, 4 runs (102 to 104 atoms): 301 to 724 s each on 16 vCPUs (AMD EPYC, Intel Xeon).", "r²SCAN optical spectrum in VASP, 4 runs (102 to 104 atoms): 701 to 1,643 s each on 16 vCPUs (AMD EPYC, Intel Xeon).", "r²SCAN+rVV10 elastic constants in VASP, 5 runs (102 to 104 atoms): 1,270 to 2,957 s each on 16 vCPUs (AMD EPYC, Intel Xeon)."]}